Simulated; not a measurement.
{"formula": "C32H28F6N8O4Zn", "space_group": "P-1", "property": "point defect", "of": {"defect": "S on F's site", "site": ["F", "2i", 0.4954, 0.999, 0.662]}, "method": {"name": "r²SCAN+rVV10 supercell at one k-point, searched from several starting structures in PBEsol, relaxed in VASP, given its energies by single points in our DFT code, corrected for its size, and set against HSE06's band edges", "program": "VASP 6.6.1 for the supercells' structures, with our DFT code for their energies, our DFT code for the band edges and the permittivity, and pydefect 0.10.1 for the correction", "known_error": "Twenty-four acceptors' levels were 0.26 eV from measured ones on average, and mostly too deep; formation energies were 0.5 eV off for Schottky and Frenkel pairs, nearly all in halides, and a like calculation of neutral oxygen vacancies was 0.8 eV off. All those tests but the oxygen vacancies' had VASP's energies for the supercells, and not our DFT code's. The cells weren't relaxed again in our DFT code, which would usually change the energies only slightly. A capture's relaxation and emission peak are more sensitive to that."}, "notes": ["The remaining notes are on the crystal's structure and ground state.", "The gap in r²SCAN+rVV10 is typically 20 to 30% too narrow, by our tests."], "caution": "Some of these results are doubtful; see the notes after them.", "values": {"host_band_gap_eV": 5.27, "stable_charges": [1, 0, -1], "transition_levels": [{"charges": "+1/0", "above_valence_band_eV": 2.0, "below_conduction_band_eV": 3.27}, {"charges": "0/-1", "above_valence_band_eV": 2.25, "below_conduction_band_eV": 3.02}], "formation_energy_with_fermi_level_at_valence_band_top_eV": {"+1": -0.46, "0": 1.54, "-1": 3.79}, "formation_energy_with_fermi_level_in_mid_gap_eV": 1.15, "growth_for_these_energies": {"chemical_potentials_from_elements_at_0_K_eV": {"S": -0.7, "F": -3.47}, "in_equilibrium_with": ["the phases into which the crystal would decompose, in its place", "elemental C", "solid C₃H₆N₆", "solid ZnCO₃ from the Materials Project", "solid NH₄CH₂O₂N from the Materials Project", "solid NH₄F from our own calculations", "solid ZnS from the Materials Project"]}, "unpaired_electrons": {"+1": 0, "0": 1, "-1": 0}, "capture_of_a_carrier": {"charge_before": 0, "captures": "electron", "zero_phonon_line_eV": 3.03, "relaxation_energy_eV": 0.75, "mean_phonon_energy_meV": 75, "huang_rhys_factor": null, "classical_barrier_to_nonradiative_capture_eV": null, "emission_peak_if_radiative_eV": 2.28, "emission_width_at_300_K_eV": 0.59}}, "structure": {"cell": {"a": 8.549, "b": 9.189, "c": 11.257, "alpha": 83.12, "beta": 69.02, "gamma": 68.01}, "sites": [["Zn", "1a", 0, 0, 0], ["C", "2i", 0.0108, 0.3094, 0.3957], ["C", "2i", 0.018, 0.184, 0.2063], ["C", "2i", 0.0958, 0.6302, 0.0623], ["C", "2i", 0.1036, 0.9067, 0.608], ["C", "2i", 0.1063, 0.9844, 0.703], ["C", "2i", 0.1611, 0.5715, 0.5238], ["C", "2i", 0.2204, 0.5133, 0.103], ["C", "2i", 0.2278, 0.5923, 0.3933], ["C", "2i", 0.2574, 0.4424, 0.58], ["C", "2i", 0.2694, 0.7339, 0.0894], ["C", "2i", 0.3583, 0.0917, 0.8795], ["C", "2i", 0.3898, 0.4853, 0.3182], ["C", "2i", 0.4188, 0.3354, 0.5053], ["C", "2i", 0.4676, 0.5081, 0.1774], ["C", "2i", 0.4843, 0.3565, 0.3749], ["C", "2i", 0.4674, 0.9915, 0.2329], ["O", "2i", 0.2606, 0.0107, 0.9149], ["O", "2i", 0.3383, 0.2202, 0.9177], ["N", "2i", 0.0232, 0.8004, 0.6673], ["N", "2i", 0.0306, 0.9262, 0.8184], ["N", "2i", 0.1283, 0.7673, 0.0537], ["N", "2i", 0.3292, 0.5814, 0.12], ["H", "2i", -0.0159, 0.6263, 0.0408], ["H", "2i", 0.0897, 0.3663, 0.3213], ["H", "2i", 0.0926, 0.2423, 0.4532], ["H", "2i", 0.0885, 0.2484, 0.1352], ["H", "2i", 0.1535, 0.914, 0.5058], ["H", "2i", 0.1597, 0.0755, 0.6963], ["H", "2i", 0.1518, 0.6929, 0.35], ["H", "2i", 0.2058, 0.4259, 0.682], ["H", "2i", 0.2498, 0.3889, 0.1131], ["H", "2i", 0.3329, 0.814, 0.0929], ["H", "2i", 0.3913, 0.7288, 0.6836], ["H", "2i", 0.444, 0.6053, 0.8694], ["H", "2i", 0.4936, 0.2346, 0.5482], ["H", "2i", 0.4539, 0.4159, 0.8416], ["F", "2i", 0.3475, 0.9185, 0.2678], ["F", "2i", 0.3829, 0.1398, 0.2031], ["F", "2i", 0.4954, 0.999, 0.662]], "relaxed_in": "r²SCAN+rVV10", "starting_structure": "a measured one from the Crystallography Open Database"}, "ground_state": {"method": "r²SCAN+rVV10", "program": "our DFT code", "energy_above_hull_meV_per_atom": 280, "magnetic_order": "none"}, "notes_on_the_results": {"notes": ["Charges from +1 to −1 were calculated, in a supercell of 79 atoms whose images lie 8.5 Å apart. There, at one mean-value k-point, away from Γ, VASP relaxed eleven defect structures with PBEsol, and then, with r²SCAN+rVV10, the best at each charge that the defect held. A relaxation stops, often at its first step in the second functional, once it is predicted to gain under 4 meV more in the first or 8 meV in the second, and that gain is counted. One that runs out of steps may have up to 50 meV left. The size correction (after Kumagai and Oba) uses a static permittivity of 3.3 to 3.6 by axis. Of three sites it is on the one that is lowest at a charge of −1, by 0.08 and 0.10 eV in PBEsol. Its other charges were started only there, and on another site its levels may differ.", "Aligned by the mean electrostatic potential, HSE06's valence-band top lies 0.45 eV below r²SCAN+rVV10's, and its conduction-band bottom 0.44 eV above r²SCAN+rVV10's, whose gap is 4.39 eV with the supercell's settings. Unless it is said below, a deep level stays put while those edges move, so its depth changes by that edge's shift.", "The formation energies and levels are from single points in our DFT code with r²SCAN+rVV10, at the same k-point, on the structures that VASP relaxed: the perfect cell's and the defect's at charges of +1, 0 and −1. The elements' energies are our DFT code's too, as the chemical potentials are. The structures, the spins, the orbitals that decide which states count and the relaxation that follows a capture are VASP's. So are r²SCAN's own gap and band edges above, and the energy by which the perfect crystal traps a carrier, which therefore compares only roughly with the energies here.", "At a charge of −1, it has 1 C at 1.72 Å, where F had 1 C at 1.35 Å, and lies 0.4 Å off the site. At a charge of 0, with one unpaired electron and 69% of the atoms' spin on one S, it has 1 C at 1.76 Å, where F had 1 C at 1.35 Å, and lies 0.8 Å off the site, and one F atom has moved 1.5 Å off its site. At a charge of +1, it has 1 C at 1.59 Å, where F had 1 C at 1.35 Å, and lies 0.7 Å off the site, and one F atom has moved 0.9 Å off its site.", "By these energies the crystal can't form from F₂, H₂, N₂ and O₂ at 1000 K and 1 bar (−1.09 eV for F, −0.71 eV for H, −1.03 eV for N and −1.10 eV for O), so, of the growths that its competing phases allow, the one that needs the least of those gases is taken, whether or not it is the best. These energies put the crystal 280 meV per atom above its competing phases of other formulas, so it is taken as level with them, which narrows the chemical potentials' range or fixes them.", "At a charge of 0 the defect can capture an electron from the conduction-band bottom, which frees 3.03 eV. The atoms then move, by 9.8 amu^½ Å in mass-weighted distance, and give 0.75 eV to phonons, so the emission peaks at 2.28 eV. Of that relaxation, 0.20 eV is the correction for the cell's size, mostly for the ions' polarisation beyond it. The motion and its forces are only those within the cell. By the forces that set off that motion, the phonons' mean energy is 75 meV. That makes the band 0.56 eV wide at half its height in the cold, and 0.59 eV at 300 K. The classical barrier to capture and the Huang–Rhys factor are too sensitive to the small forces that were left on the initial structure to be given. Any error in HSE06's gap passes into these energies. Stiff modes rule the phonons' mean energy, and far softer ones the atoms' motion, so a Huang–Rhys factor made from that energy couldn't be trusted. The electron is taken from its band's edge, though by this method it first traps itself in this crystal, by perhaps 0.20 eV, which would lower the zero-phonon line by as much. In our tests in GaN, this method's emission peaks were 0.15 to 0.9 eV too low.", "With the Fermi level less than 0.46 eV above the valence-band top, or less than 1.48 eV below the conduction-band bottom, its energy is below zero, so it would form until it had pushed the Fermi level back. No growth is in equilibrium with so unstable a crystal. Its own atoms' chemical potentials are on average 0.28 eV higher than those that are used, and one element's may be many times that, which would shift the formation energies, but not the levels. The supercell's shape and volume were held, and the strain around this S reaches its images, so the formation energies may be too high or too low.", "Only the nearest neighbours are listed, so longer bonds may be left out. HSE06 often makes so wide a gap too narrow, by a few tenths of an eV or, in the widest, by over 2 eV, so levels may lie further from one edge or both than is given, and one just inside the true gap may be missed. The edges' error also passes into the formation energies of charged states, and of those with a shallow or localised carrier."]}, "run_times": {"this_property": ["Our DFT code, r²SCAN single point, 2 runs (79 atoms): 7 s (18 k-points) and 25 s (60 k-points) on 16 vCPUs (AMD EPYC).", "Our DFT code, r²SCAN single point with band energies, 4 runs (79 atoms): from 15 s (18 k-points, bands at 15 k-points) to 44 s (36 k-points, bands at 4 k-points) on 16 vCPUs, summing to 2.2 min.", "Our DFT code, HSE06 single point with band energies (79 atoms, 12 k-points, bands at 2 k-points): 5.1 min on 32 vCPUs (Intel Xeon).", "Our DFT code, r²SCAN DFPT Γ-point phonons, permittivity and Born charges with their ground state (79 atoms, 18 k-points, further k-points of its own for the field's response): 3.1 min on 16 vCPUs (AMD EPYC).", "pydefect, finite-size charge corrections, 12 runs: 2 to 3 s each on 4 vCPUs (AMD EPYC), summing to 28 s.", "Our DFT code, r²SCAN+rVV10 single point, 4 runs (79 atoms, 1 k-point): from 16 s to 62 s (spin-polarised) on 4 vCPUs (Intel Xeon), summing to 2.2 min.", "Our DFT code, r²SCAN+rVV10 single point with band energies (79 atoms, 36 k-points, bands at 4 k-points): 21 s on 16 vCPUs (Intel Xeon).", "Its runs, timed or not, include those on the perfect crystal, and any on an element, but not those behind its hull of competing phases."]}}